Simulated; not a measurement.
{"material": "amorphous Si₇₄Y₂₆ oxynitride with 58% N", "nominal_atomic_percent": {"N": 34.32, "O": 24.85, "Si": 30.21, "Y": 10.61}, "how_its_cells_were_made": "The learned potential PET-MAD-S 1.6 cooled 6 melts of about 101 atoms (starting temperature 3700 to 4300 K) at 81 to 94 K/ps, with its pressure corrected to DFT's, to 45% of their starting temperature, and then to 300 K in a few ps. VASP, in r²SCAN+rVV10 without spin, then relaxed each glass's atoms and volume at 0 K. Springs kept the hot anions from pairing. So fast a quench leaves more disorder than a real glass has, and the composition may really crystallise or unmix.", "cell": "Number 3 of 6. One cell's values scatter about the glass's.", "atoms_in_the_cell": {"N": 35, "O": 26, "Si": 31, "Y": 11}, "structure": {"method": "A learned potential's quench, last relaxed in r²SCAN+rVV10 by our DFT code.", "cubic_cell_side_angstrom": 10.895, "positions_angstrom": {"N": [[2.24, 9.24, 5.18], [9.15, 9.73, 3.44], [2.29, 6.51, 4.23], [8.56, 0.48, 1.36], [1.91, 0.1, 7.07], [6.75, 2.78, 10.54], [5.24, 4.04, 1.65], [1.04, 6.0, 8.32], [1.61, 1.09, 4.35], [0.58, 10.43, 1.88], [1.92, 2.28, 1.68], [3.01, 5.32, 6.47], [10.37, 1.57, 2.83], [2.61, 3.49, 8.08], [0.39, 7.62, 3.27], [10.5, 10.35, 5.76], [5.72, 1.68, 2.12], [0.8, 4.2, 10.74], [0.18, 4.06, 6.45], [4.59, 5.48, 3.83], [7.48, 9.87, 5.75], [6.08, 3.16, 4.48], [9.39, 2.73, 0.13], [4.06, 1.81, 10.72], [5.16, 10.88, 4.37], [5.59, 4.3, 7.18], [4.65, 10.22, 6.91], [2.57, 5.33, 1.69], [7.99, 3.26, 2.19], [8.19, 3.56, 6.47], [6.86, 7.49, 0.3], [9.32, 7.32, 10.02], [4.35, 5.63, 8.98], [0.82, 8.3, 10.73], [0.33, 4.72, 2.57]], "O": [[8.65, 1.22, 5.09], [5.51, 9.33, 1.73], [7.36, 8.63, 8.7], [3.15, 0.32, 2.35], [0.4, 7.37, 6.0], [8.31, 5.28, 0.56], [4.4, 8.38, 10.36], [6.95, 6.08, 2.74], [5.76, 7.05, 7.17], [5.8, 7.9, 4.36], [8.87, 7.36, 4.58], [6.47, 1.29, 6.62], [4.65, 6.88, 1.63], [2.28, 10.76, 10.86], [0.47, 1.81, 9.25], [9.09, 7.33, 1.92], [7.22, 5.97, 8.96], [2.95, 8.5, 7.94], [6.91, 5.65, 5.27], [9.74, 3.94, 8.79], [9.74, 10.16, 9.84], [2.62, 3.74, 4.34], [8.79, 1.21, 7.84], [9.41, 6.1, 7.22], [2.67, 8.65, 1.73], [10.64, 8.48, 8.15]], "Si": [[1.46, 3.96, 1.38], [7.92, 3.67, 0.47], [5.35, 2.57, 0.63], [6.37, 3.14, 2.83], [5.82, 5.73, 8.16], [9.87, 10.79, 2.3], [1.21, 0.98, 2.68], [1.59, 9.45, 0.87], [10.31, 8.63, 9.81], [7.71, 7.38, 9.68], [6.02, 6.35, 4.06], [6.62, 4.08, 5.79], [9.15, 2.09, 1.76], [9.57, 4.39, 7.21], [10.86, 6.95, 7.48], [1.32, 7.79, 4.77], [3.0, 1.08, 0.89], [5.31, 8.06, 0.75], [10.68, 3.16, 9.9], [3.93, 4.51, 7.7], [1.56, 4.67, 7.3], [5.93, 10.75, 5.88], [7.71, 6.57, 1.44], [8.02, 1.82, 6.52], [4.26, 5.36, 2.11], [3.01, 9.68, 6.8], [1.36, 6.09, 2.88], [3.22, 5.2, 4.82], [1.22, 10.75, 5.44], [8.96, 10.45, 5.1], [9.61, 8.0, 3.36]], "Y": [[2.68, 1.51, 8.83], [3.97, 9.05, 3.43], [4.02, 1.84, 3.89], [2.66, 7.0, 9.59], [0.44, 3.21, 4.4], [10.65, 0.0, 7.94], [6.77, 10.66, 2.83], [7.68, 7.66, 6.28], [10.56, 6.1, 0.4], [8.13, 0.96, 10.03], [5.19, 8.72, 8.38]]}}, "density": {"method": "The volume that VASP's r²SCAN+rVV10 gave after the learned potential's quench.", "known_error": "It was 4% from the measured density (root mean square) in 45 oxide glasses and dense films.", "g_per_cm3": 3.54}, "thermal_conductivity": {"method": "Calculated by the harmonic theory of Allen and Feldman, in r²SCAN+rVV10 without spin, by our plane-wave PAW DFT code. That relaxed the cell's atoms again at its volume, to 0.003 eV/Å, and found its force constants by perturbation theory, at 500 eV and Γ. They were interpolated to 4×4×4 wavevectors, with the long-ranged forces of the Born charges. A mode's diffusivity sums its couplings to the others by the heat flux, and we gave that sum's delta function a Gaussian's standard deviation of 1.5 meV, which is four spacings of the lower half of the modes. The modes have Bose–Einstein statistics, and the structure is frozen at every temperature. Anharmonicity, the long free paths of sound waves, any electrons' heat and a film's interfaces are left out.", "known_error": "It usually reads low, and it failed its check on films. For about 55 bulk oxide glasses at room temperature, it gave a median 0.8 of the measured value, and 0.65 to 1.1 for eight in ten. About a quarter of those were measured as diffusivities, which we multiplied by our own heat capacities. For 19 oxide and nitride films the median was 0.8 too, but that range was 0.5 to 1.6, and it predicted the changes between one laboratory's films no better than assuming none. In–Zn and In–Ga–Zn oxides read 0.45 to 0.75, and no oxide of Hf or Zr could be checked. Other temperatures are nearly unchecked, and the cold values can be much lower still, as Si₃N₄'s was at 100 K.", "at_300_k_w_per_m_k": 0.875, "along_x_y_and_z_at_300_k_w_per_m_k": [1.06, 0.789, 0.776], "by_temperature_w_per_m_k": {"100 K": 0.381, "150 K": 0.56, "200 K": 0.695, "250 K": 0.797, "300 K": 0.875, "400 K": 0.981, "500 K": 1.05, "600 K": 1.09}}, "dielectric_response": {"method": "Perturbation theory in r²SCAN+rVV10 by our DFT code, on a shifted 2×2×2 mesh, with the ions' part from the harmonic modes at Γ. One soft mode can dominate that part in a cell.", "known_error": "These weren't themselves checked against measurements. In 356 oxide cells both constants were a median 2% above those of a method in VASP, whose static constant erred by about 25% against measured oxides. That one was 1.6 to 1.8 times too high for five of nine films with much La or Zr, and only 0.4 to 0.6 of the four highest measured constants, those of Nb₂O₅, SrTa₂O₆, LaLuO₃ and a bismuth borate.", "electronic_dielectric_constant": 3.75, "static_dielectric_constant": 10.4, "mean_born_charges_e": {"N": -2.43, "O": -2.09, "Si": 3.19, "Y": 3.67}}, "run_times": ["r²SCAN+rVV10 relaxation, perturbation theory with a field and Allen–Feldman sums in our DFT code (103 atoms): 438 s on 16 vCPUs (AMD EPYC)."]}